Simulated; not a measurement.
{"formula": "Rb2UCl4F2", "space_group": "C2/m", "property": "band gap", "method": {"name": "HSE06, without phonons or spin–orbit coupling", "program": "dft", "known_error": "We have no test on such magnets, and in our tests on four magnetic dioxides of actinides HSE06 missed the measured gap by 0.3 eV on average."}, "notes": ["The least direct gap is taken within one spin.", "Spin–orbit coupling, which is left out, splits a partly filled f shell, and may change this gap markedly.", "Coordinates of k are in the reciprocal axes of the conventional cell.", "The remaining notes are on the crystal's structure and ground state.", "The ground state's moments on uranium are the spins alone, without the orbital moments that spin–orbit coupling brings. The real moments on uranium, and their order, may be quite different, or they may vanish.", "r²SCAN+U can choose the wrong magnetic order, or give one to a crystal that really has none."], "caution": "The crystal's structure or ground state is in some doubt; see the notes after the results.", "structure": {"cell": {"a": 11.606, "b": 7.66, "c": 5.657, "beta": 99.76}, "sites": [["Rb", "4i", 0.3356, 0, 0.6809], ["U", "2a", 0, 0, 0], ["Cl", "8j", 0.1053, 0.2563, 0.7906], ["F", "4i", 0.1391, 0, 0.2868]], "relaxed_in": "r²SCAN+U (U = 1 eV on uranium)", "starting_structure": "a calculated one from the Alexandria database"}, "values": {"band_gap_eV": 3.56, "gap_type": "indirect", "valence_top_at": "zone-boundary point k = (0, 0, 0.5)", "conduction_bottom_at": "zone-boundary point k = (0.5, 0.5, 0)", "least_direct_gap_eV": 3.6, "least_direct_gap_at": "zone-boundary point k = (0, 0, 0.5)", "band_gap_with_spin_orbit_eV": null, "sizes_of_the_largest_moments_within_atomic_spheres_μB": {"U": 1.59}}, "ground_state": {"method": "r²SCAN+U", "program": "dft", "energy_above_hull_meV_per_atom": 11, "band_gap_eV": 2.14, "band_gap_with_spin_orbit_eV": 1.93, "magnetic_order": "ferromagnetic", "kind_of_order_is_decided_in_this_method": false}, "notes_on_the_results": {"notes": ["Both edges belong to the majority spin.", "HSE06 with spin–orbit coupling isn't set up here for magnets. The change that the coupling makes in r²SCAN+U would leave a gap of 3.35 eV, but what it does to this partly filled shell there needn't hold in HSE06.", "The remaining notes are on the crystal's structure and ground state.", "The magnetic order is undecided, since the lowest states are too close to rank with confidence.", "The gap depends on the order: in r²SCAN+U and on the same k-points, another state, with opposed spins and no net moment, has a gap that is 0.08 eV wider."]}, "run_times": {"this_property": ["HSE06 single point with band energies, 2 runs (9 atoms, 36 k-points, bands at 4 k-points, spin-polarised): 3.1 to 7.4 min each on 16 vCPUs (Intel Xeon).", "PBEsol+U single point, 3 runs (9 atoms, 12 k-points, spin-polarised): 10 to 22 s each on 4 vCPUs (Intel Xeon), summing to 45 s.", "PBEsol+U search for the lowest filling of the orbitals (9 atoms, 12 k-points, spin-polarised, light settings): 72 s on 4 vCPUs (Intel Xeon).", "Together these used 2.9 vCPU-hours."]}}